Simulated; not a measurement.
{"property": "capture of carriers at a defect's level", "host": "α-quartz SiO₂", "formula": "SiO2", "space_group": "P3_221", "defect": "an interstitial Pt", "symbol": "Pt_i", "level": "(+2/+1)", "series": ["Capture at the levels of Pt_i in α-quartz SiO₂", "Capture at the (+2/+1) level of Pt_i in α-quartz SiO₂, alone and with a neighbouring defect", "Capture at the (+2/+1) level of interstitials in α-quartz SiO₂", "Capture at the (+2/+1) level of interstitial Pt, in several hosts"], "method": "Every value is calculated by DFT, and not measured, in our plane-wave PAW DFT code. Each is under its method's name: the screened hybrid HSE06; DD-r²SCAN, which is r²SCAN with a share of 1/ε∞ = 0.417 of unscreened exact exchange; the middle-range hybrid HISS; or plain r²SCAN, whose gap is too narrow. The cell has 144 sites, on r²SCAN's lattice, with one mean-value k-point and smooth cutoffs centred on 510 eV (HSE06 and HISS) and 570 eV (DD-r²SCAN and r²SCAN). Each charge's start came from a search of many sites, shapes and spins in r²SCAN and HSE06. HSE06 relaxed those starts. To find two states that a downhill path joins, one charge's structure is then given the other charge and relaxed. Each method relaxed both states at those spins, and followed each along the line through the minima, with closed shells kept unpolarised. Lower electronic states were searched for at both minima's structures, and not at the other points. The points take a looser SCF tolerance than the default, which moved a test's energy by under 0.2 meV. Where the carrier leaves its orbital on the defect, the difference of the two curves is extended as a straight line. Levels have Kumagai and Oba's correction (Phys. Rev. B 89, 195205), and count from that method's own band edges. The ions beyond the cell are added, as a second vibration that a point charge displaces, to the relaxation energies, Huang–Rhys factors, light, barriers and cross-sections. Cross-sections follow Alkauskas, Yan and Van de Walle (Phys. Rev. B 90, 075202), on each method's anharmonic curves. All take HSE06's electron–phonon coupling with the bands within 26 meV of the edge, uncorrected for the cell's charge, and a point charge's Sommerfeld factor at HSE06's harmonic mean mass. That analysis is by our own code. There is no spin–orbit coupling, dispersion term, vibrational entropy or narrowing of the gap by vibrations.", "lab_check": {"result": "This kind missed most of the marks that were set before it was compared with measurements. Only its levels passed. The figures are HSE06's, mostly for Si, Ge and GaN, and no gate oxide or silicon nitride was checked.", "levels": "Passed in HSE06 and DD-r²SCAN, and missed in the other two. 55 of 57 were found, and missed by 0.13 eV on average (10% of the gap), and by up to 0.67. DD-r²SCAN's missed by 0.13, HISS's by 0.18 and r²SCAN's by 0.28. Differences within a host missed by 0.14 eV, which is 90% of their mean size, though those over 0.2 eV had the right sign in 93% of pairs. The only three in oxides (Ga₂O₃ and ZnO) were all about 0.4 eV too shallow (34 to 71% of their depth). HSE06's gaps of GaN and AlN are 8% too narrow, and the other hybrids' 5 to 16% too wide. Oxides' gaps may be further off.", "relaxation_energies": "Missed. 20 were too large by 0.17 eV on average (53% of the measured mean), as an offset and not a factor, and the other hybrids' were larger still. In GaN about 0.07 eV of that comes from how the measured ones are defined. Changes within a host were good to 28%, and those over 0.1 eV had the right sign in 96% of pairs. Ten phonon energies were 37% too low, largely as they leave out the ions beyond the cell.", "light": "Missed. All 16 energies were too low, by 0.45 eV on average (17%; DD-r²SCAN's missed by 12% and HISS's by 11%) and by up to 1.3 in ZnO, though changes over 0.2 eV within a host all had the right sign. Ten widths in GaN were within 11% on average, but their order was unreliable.", "cross_sections": "Missed badly. 30 of 44 got a value. The 16 that release under three times their relaxation energy were off by a median factor of 10, and by up to 10⁵. The other 14 were off by a median factor of about 6,000, and by up to 10¹⁰ or more, nearly all too low, as were all 7 at attractive centres.", "barriers": "Missed. The cross-sections' own had a value for only 11, which missed by 0.02 eV on average, or as much as their size. Of the 16 classical barriers on the curves, 8 were under 0.1 eV, and the rest were 0.12 to 2.3 eV. So a high barrier or a small cross-section here doesn't show that the real capture is slow."}, "known_error": "A random sample, of 69 levels of 25 defects, was repeated in HSE06 in a cell about twice as large, at one k-point. In gaps over 2 eV the levels moved by 0.3% of the gap on average, the relaxation energies by 1.5% of their mean and the barriers by 5% of theirs. In narrower gaps those were 1.3%, 7% and 27%, the last mostly in a few cases. Cross-sections typically moved under twofold, but at worst by over 10⁵ (in Ge). By the later, fuller set of those repeats, about one in nine distances between the minima, and one in seven Huang–Rhys factors, moved by 10% or more. Searching 26 crossings in all coordinates changed their barriers by about 20% of their mean, and lowered 5 by over 0.1 eV. In a small cell, VASP's HSE06 repeated 172 sums of the two relaxation energies to 0.3% of their mean in the wider gaps, and to 0.5% in the narrower. In one more it ended in another electronic state, and was 55% higher. A barrier that rests on an extended curve is rough. Searching 47 defects again, with three times the random moves, found a state that was over 0.1 eV lower at 5 of their 154 stable charges (3%), all in oxides.", "definitions": "Q is the mass-weighted distance along the straight line from the higher charge's minimum (x = 0) to the lower's (x = 1). A charge's relaxation energy is its energy at the other's structure above its own minimum. Its phonon energy is from the cell's curvature along Q about that minimum, and its Huang–Rhys factor counts the phonons in its relaxation. A barrier on the curves is the least classical energy at which the two states meet, with the carrier at its band's edge. Tunnelling or a crossing off the line can make a real activation energy far lower, and a repulsive centre's field adds to it. Marcus's is (released − λ)²/4λ, for the mean relaxation energy λ, where the two are within twofold. A capture is inverted if it releases more than the final charge's relaxation energy. Light's energies are vertical ones, between the level and that band's edge. They're given where they lie in the gap and both charges keep the carrier on the defect, and don't show that it glows. A width is at half height, for a Gaussian. It takes one vibration along the line for all those in the cell, and so is narrower than they would give wherever soft and stiff ones both take part. A cross-section is for direct capture by many phonons alone, into one final structure, and is the coefficient over √(3kT/m), with the density-of-states mass. It leaves out capture through excited or hydrogen-like states, other vibrations, Auger capture and light, so a real one can be far larger. The carrier is taken to be in its band, though many oxides trap holes by themselves. A host's atom between the sites, with an empty site beside it, has sometimes just swung aside by about 1 Å, with its bonds whole. A small v is a vacancy.", "notes_with_values_in_HSE06_unless_they_name_another_method": ["Some of these results are doubtful; see the notes after them."], "band_gap_eV": {"HSE06": 7.82, "DD-r²SCAN": 10.58, "HISS": 8.97, "r²SCAN": 6.61}, "level_above_valence_band_eV": {"HSE06": 1.92, "DD-r²SCAN": 3.38, "HISS": 2.61, "r²SCAN": 1.03}, "distance_between_the_minima_u½Å": {"HSE06": 6.71, "DD-r²SCAN": 6.2, "HISS": 6.62, "r²SCAN": 6.24}, "longest_move_of_an_atom_Å": {"HSE06": 0.49, "DD-r²SCAN": 0.46, "HISS": 0.49, "r²SCAN": 0.43}, "part_of_each_relaxation_energy_from_ions_beyond_the_cell_eV": 0.33, "states": [{"charge": 2, "net_spin_μB": 0, "structure_in_HSE06": "One Pt lies between the sites, with 4 O at 1.98 to 2.18 Å.", "relaxation_energy_eV": {"HSE06": 1.39, "DD-r²SCAN": 1.54, "HISS": 1.53, "r²SCAN": 1.24}, "phonon_energy_meV": {"HSE06": 20, "DD-r²SCAN": 22, "HISS": 21, "r²SCAN": 19}, "Huang_Rhys_factor": {"HSE06": 55.0, "DD-r²SCAN": 58.0, "HISS": 59.0, "r²SCAN": 50.0}}, {"charge": 1, "net_spin_μB": 1, "structure_in_HSE06": "One Pt lies between the sites, with 4 O at 2.05 to 2.65 Å.", "relaxation_energy_eV": {"HSE06": 1.86, "DD-r²SCAN": 1.99, "HISS": 1.98, "r²SCAN": 1.74}, "phonon_energy_meV": {"HSE06": 15, "DD-r²SCAN": 17, "HISS": 15, "r²SCAN": 15}, "Huang_Rhys_factor": {"HSE06": 110.0, "DD-r²SCAN": 100.0, "HISS": 110.0, "r²SCAN": 94.0}}], "electron_capture": {"reaction": "Pt_i(+2) + e⁻ → Pt_i(+1)", "centre": "attractive", "energy_released_eV": {"HSE06": 5.9, "DD-r²SCAN": 7.2, "HISS": 6.36, "r²SCAN": 5.57}, "barrier_rests_on_an_extended_curve_in": "HSE06, DD-r²SCAN, HISS and r²SCAN", "barrier_on_the_curves_eV": {"HSE06": "over 2.5", "DD-r²SCAN": "over 2.5", "HISS": "over 2.5", "r²SCAN": "over 2.5"}, "Marcus's_barrier_eV": {"HSE06": "over 2.5", "DD-r²SCAN": "over 2.5", "HISS": "over 2.5", "r²SCAN": "over 2.5"}, "emitted_light_eV": {"HSE06": 4.05, "DD-r²SCAN": 5.21, "HISS": 4.39, "r²SCAN": 3.83}, "its_width_at_0_K_eV": {"HSE06": 0.64, "DD-r²SCAN": 0.66, "HISS": 0.65, "r²SCAN": 0.63}, "absorbed_light_that_frees_the_carrier_eV": {"HSE06": 7.29, "DD-r²SCAN": 8.75, "HISS": 7.89}, "doubts_on_the_cross_section": "In HSE06 the capture releases over three times its relaxation energy, where one vibration gives far too little, and other routes usually take over. An attractive centre often captures much faster through its hydrogen-like states.", "direct_multiphonon_cross_section_at_300_K_cm²": {"HSE06": "under 1e-24", "DD-r²SCAN": "under 1e-24", "HISS": "under 1e-24", "r²SCAN": "under 1e-24"}, "in_HSE06": {"coupling_eV_per_u½Å": 0.0031, "coupling_taken_at": "Pt_i(+1)", "Sommerfeld_factor_at_300_K": 51.0}}, "hole_capture": {"reaction": "Pt_i(+1) + h⁺ → Pt_i(+2)", "centre": "repulsive", "energy_released_eV": {"HSE06": 1.92, "DD-r²SCAN": 3.38, "HISS": 2.61, "r²SCAN": 1.03}, "barrier_on_the_curves_eV": {"HSE06": 0.08, "r²SCAN": 0.01}, "Marcus's_barrier_eV": {"HSE06": 0.01, "DD-r²SCAN": 0.37, "HISS": 0.1, "r²SCAN": 0.03}, "emitted_light_eV": {"HSE06": 0.53, "DD-r²SCAN": 1.84, "HISS": 1.08}, "its_width_at_0_K_eV": {"DD-r²SCAN": 0.55, "HISS": 0.54}, "absorbed_light_that_frees_the_carrier_eV": {"HSE06": 3.78, "DD-r²SCAN": 5.37, "HISS": 4.59, "r²SCAN": 2.77}, "doubts_on_the_cross_section": "The coupling along the line is very weak, as it is where symmetry forbids it, so other vibrations, or a band just past the edge, may carry the capture. In HSE06 the curves cross close to the minimum at which the coupling was taken, where a coupling that is linear in the move vanishes, so the cross-section may be off tenfold or more, mostly by being too small. A point charge overstates the repulsion of so heavy or weakly screened a carrier.", "direct_multiphonon_cross_section_at_300_K_cm²": {"HSE06": "under 1e-24", "DD-r²SCAN": "under 1e-24", "HISS": "under 1e-24"}, "in_HSE06": {"coupling_eV_per_u½Å": 0.0018, "coupling_taken_at": "Pt_i(+1)", "Sommerfeld_factor_at_300_K": 4.2e-10}}, "agreement_between_methods": {"the_level_lies": {"in the gap's lower half": "HSE06, DD-r²SCAN, HISS and r²SCAN"}, "the_lower_barrier_on_the_curves_is": {"the hole's": "HSE06, DD-r²SCAN, HISS and r²SCAN"}, "the_electron's_capture_is": {"inverted": "HSE06, DD-r²SCAN, HISS and r²SCAN"}, "the_hole's_capture_is": {"inverted": "HSE06, DD-r²SCAN and HISS", "not inverted": "r²SCAN"}, "range_of_λ_among_the_hybrids_as_percent_of_its_mean": 8}, "atoms_in_HSE06": {"orbital_that_takes_the_carrier": "By Löwdin's projections at x = 0.4 and one k-point, which can make like atoms differ, it has 67% on Pt1 (mostly d), 9% on O3 (mostly p), 6% on O4 (mostly p) and 6% on O1 (mostly p), and 0% on the half of the atoms that is furthest from the defect.", "bonds_and_near_distances_that_change_most_Å_from_+2_to_+1": ["O4–Pt1 2.178 → 2.677", "O3–Pt1 2.102 → 2.530", "Si3–O4 1.713 → 1.631", "O1–Pt1 1.976 → 2.053", "Si2–O3 1.711 → 1.644", "Si1–O4 1.675 → 1.614"], "columns": "atom | place at x = 0, in Å from the defect's middle | move to x = 1, in Å | moments at x = 0 and 1, in μB | Bader charges likewise", "nearest_atoms": ["Pt1 | 0.00 0.00 0.00 | 0.09 -0.30 0.03 | 0.00 0.78 | 1.00 0.55", "O1 | -1.74 0.89 -0.29 | 0.12 -0.11 0.01 | 0.00 0.02 | -1.49 -1.57", "O2 | 1.76 -1.00 0.19 | 0.16 -0.20 0.04 | 0.00 0.02 | -1.53 -1.57", "O3 | -1.18 -0.65 1.61 | -0.30 0.05 0.38 | 0.00 0.06 | -1.51 -1.64", "O4 | 0.39 1.49 -1.54 | 0.08 0.29 -0.07 | 0.00 0.03 | -1.55 -1.67", "Si1 | -1.02 2.23 -1.02 | 0.06 -0.07 0.06 | 0.00 0.01 | 3.33 3.34", "Si2 | -0.79 -2.01 2.58 | -0.10 0.03 0.08 | 0.00 0.01 | 3.34 3.35", "Si3 | 1.53 2.10 -2.67 | 0.03 0.17 -0.05 | 0.00 0.00 | 3.34 3.35"]}, "curves_in_HSE06": {"columns": "x | Q in u½Å | the cell's energy in eV above its own minimum, of Pt_i(+2) | of Pt_i(+1). Brackets mark a point that the curve leaves out, as one charge's electrons are changing their state there or before it, and a dash one that wasn't obtained.", "points": ["-0.83 | -5.57 | 2.633 | (6.889)", "-0.65 | -4.34 | 1.435 | 5.265", "-0.46 | -3.08 | 0.635 | 3.878", "-0.29 | -1.96 | 0.228 | 2.863", "0.00 | 0.00 | 0.000 | 1.525", "0.20 | 1.34 | 0.072 | 0.896", "0.40 | 2.68 | 0.245 | 0.465", "0.60 | 4.03 | 0.475 | 0.194", "0.80 | 5.37 | 0.746 | 0.047", "1.00 | 6.71 | 1.057 | 0.000", "1.35 | 9.04 | 1.723 | 0.146", "1.69 | 11.36 | 2.619 | 0.637", "2.00 | 13.40 | 3.682 | 1.429", "2.30 | 15.45 | 5.079 | 2.623"]}, "host_crystal": {"primitive_cell_Å": ["4.9192 0.0000 0.0000", "-2.4596 4.2602 0.0000", "0.0000 0.0000 5.4160"], "supercell_matrix": [[-2, 1, 0], [-2, -3, 0], [2, 1, 2]], "nearest_image_Å": 13, "means_over_directions_in_r²SCAN": {"optical_permittivity": 2.4, "static_permittivity": 4.5, "mean_longitudinal_optical_phonon_meV": 124}, "masses_of_one_band_and_valley_in_HSE06": {"electron": {"density_of_states": 0.49, "harmonic_mean": 0.49}, "hole": {"density_of_states": 4.2, "harmonic_mean": 3.0}}}, "notes_on_the_results": {"notes_with_values_in_HSE06_unless_they_name_another_method": ["At the other charge's structure Pt_i(+2) has a lower electronic state than the one whose values are given: by 0.18 eV in DD-r²SCAN (net spin 0 μB), 0.08 eV in HISS (net spin 0 μB) and 0.06 eV in r²SCAN (net spin 0 μB).", "A level that involves a strongly relaxed state can depend on the cell. "]}, "run_times": ["HSE06 relaxation and search for lower electronic states in our DFT code, 3 runs (145 atoms): 23 to 36 s each on one H200.", "HSE06 in our DFT code: both charges' relaxations, the points of both curves, and the searches for lower electronic states (145 atoms): 169 s on one H100.", "HSE06 relaxation of the perfect supercell, and band edges in the primitive cell, in our DFT code (144 atoms): 15 s on one H200.", "HSE06 electron–phonon couplings with the band edges in our DFT code (145 atoms): 109 s on one H200.", "DD-r²SCAN in our DFT code: both charges' relaxations, the points of both curves, and the searches for lower electronic states (145 atoms): 248 s on one H200.", "DD-r²SCAN relaxation of the perfect supercell, and band edges in the primitive cell, in our DFT code (144 atoms): 16 s on one H200.", "HISS in our DFT code: both charges' relaxations, the points of both curves, and the searches for lower electronic states (145 atoms): 276 s on one H200.", "HISS relaxation of the perfect supercell, and band edges in the primitive cell, in our DFT code (144 atoms): 24 s on one H200.", "r²SCAN in our DFT code: both charges' relaxations, the points of both curves, and the searches for lower electronic states (145 atoms): 463 s on 32 vCPUs (AMD EPYC).", "r²SCAN relaxation of the perfect supercell, and band edges in the primitive cell, in our DFT code (144 atoms): 10 s on 32 vCPUs (AMD EPYC)."]}